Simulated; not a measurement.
{"formula": "Ag2CoScF7", "space_group": "Imma", "property": "band gap", "method": {"name": "HSE06, without phonons or spin–orbit coupling", "program": "dft", "known_error": "In our tests on 44 magnetic insulators of 3d metals, HSE06 missed the measured gap, mostly an edge of absorption, by 0.7 eV on average, and was usually too wide."}, "notes": ["Excitations within a partly filled d shell can absorb light far below this gap.", "Coordinates of k are in the reciprocal axes of the conventional cell.", "The remaining notes are on the crystal's structure and ground state.", "r²SCAN+U can choose the wrong magnetic order, or give one to a crystal that really has none."], "structure": {"cell": {"a": 7.486, "b": 10.544, "c": 7.804}, "sites": [["Ag", "4a", 0, 0, 0], ["Ag", "4c", 0.25, 0.25, 0.25], ["Co", "4d", 0.25, 0.25, 0.75], ["Sc", "4b", 0, 0, 0.5], ["F", "4e", 0, 0.25, 0.8369], ["F", "8h", 0, 0.0941, 0.271], ["F", "16j", 0.1982, 0.1186, 0.5646]], "relaxed_in": "r²SCAN+U (U = 2.3 eV on Co)", "starting_structure": "a calculated one from the Materials Cloud three-dimensional crystals database, as copied in the data set Massive Atomic Diversity"}, "values": {"band_gap_eV": 3.09, "gap_type": "direct", "valence_top_at": "Γ", "conduction_bottom_at": "Γ", "least_direct_gap_eV": 3.09, "sizes_of_the_largest_moments_within_atomic_spheres_μB": {"Co": 2.64}}, "ground_state": {"method": "r²SCAN+U", "program": "dft", "energy_above_hull_meV_per_atom": 19, "band_gap_eV": 2.1, "magnetic_order": "antiferromagnetic"}, "notes_on_the_results": {"notes": ["The valence bands are as high at the zone-boundary point k = (0, 0.5, 0.5), to within 0.01 eV."]}, "run_times": {"this_property": ["HSE06 single point with band energies (22 atoms, 3×3×3 k-mesh, bands at 1 k-point, spin-polarised): 66 s on 16 vCPUs (AMD EPYC)."]}}